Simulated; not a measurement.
{"property": "capture of carriers at a defect's level", "host": "Hf₀.₅Zr₀.₅O₂ in hafnia's polar orthorhombic form, with Hf and Zr in alternate (001) planes", "formula": "HfZrO4", "space_group": "Pc", "defect": "N on a site of O next to Ti on a site of Hf", "symbol": "N_O–Ti_Hf", "level": "(0/-1)", "lies_on": "site 4 of O's 4 kinds (2 Hf and 2 Zr at a mean 2.19 Å in the crystal)", "method": "Every value is calculated by DFT, and not measured, in our plane-wave PAW DFT code. Each is under its method's name: the screened hybrid HSE06; DD-r²SCAN, which is r²SCAN with a share of 1/ε∞ = 0.205 of unscreened exact exchange; the middle-range hybrid HISS; or plain r²SCAN, whose gap is too narrow. The cell has 144 sites, on r²SCAN's lattice, with one mean-value k-point and smooth cutoffs centred on 510 eV (HSE06 and HISS) and 540 eV (DD-r²SCAN and r²SCAN). Each charge's start came from a search of many sites, shapes and spins in r²SCAN and HSE06, on an earlier build. HSE06 relaxed those starts. To find two states that a downhill path joins, one charge's structure is then given the other charge and relaxed. Each method relaxed both states at those spins, and followed each along the line through the minima, with closed shells kept unpolarised. Lower electronic states were searched for at both minima's structures, and not at the other points. The points take a looser SCF tolerance than the default, which moved a test's energy by under 0.2 meV. Where the carrier leaves its orbital on the defect, the difference of the two curves is extended as a straight line. Levels have Kumagai and Oba's correction (Phys. Rev. B 89, 195205), and count from that method's own band edges. The ions beyond the cell are added, as a second vibration that a point charge displaces, to the relaxation energies, Huang–Rhys factors, light, barriers and cross-sections. Cross-sections follow Alkauskas, Yan and Van de Walle (Phys. Rev. B 90, 075202), on each method's anharmonic curves. All take HSE06's electron–phonon coupling with the bands within 26 meV of the edge, uncorrected for the cell's charge, and a point charge's Sommerfeld factor at HSE06's harmonic mean mass. That analysis is by our own code. There is no spin–orbit coupling, dispersion term, vibrational entropy or narrowing of the gap by vibrations.", "lab_check": {"result": "This kind missed most of the marks that were set before it was compared with measurements. Only its levels passed. The figures are HSE06's, mostly for Si, Ge and GaN, and no gate oxide or silicon nitride was checked.", "levels": "Passed in HSE06 and DD-r²SCAN, and missed in the other two. 55 of 57 were found, and missed by 0.13 eV on average (10% of the gap), and by up to 0.67. DD-r²SCAN's missed by 0.13, HISS's by 0.18 and r²SCAN's by 0.28. Differences within a host missed by 0.14 eV, which is 90% of their mean size, though those over 0.2 eV had the right sign in 93% of pairs. The only three in oxides (Ga₂O₃ and ZnO) were all about 0.4 eV too shallow (34 to 71% of their depth). HSE06's gaps of GaN and AlN are 8% too narrow, and the other hybrids' 5 to 16% too wide. Oxides' gaps may be further off.", "relaxation_energies": "Missed. 20 were too large by 0.17 eV on average (53% of the measured mean), as an offset and not a factor, and the other hybrids' were larger still. In GaN about 0.07 eV of that comes from how the measured ones are defined. Changes within a host were good to 28%, and those over 0.1 eV had the right sign in 96% of pairs. Ten phonon energies were 37% too low, largely as they leave out the ions beyond the cell.", "light": "Missed. All 16 energies were too low, by 0.45 eV on average (17%; DD-r²SCAN's missed by 12% and HISS's by 11%) and by up to 1.3 in ZnO, though changes over 0.2 eV within a host all had the right sign. Ten widths in GaN were within 11% on average, but their order was unreliable.", "cross_sections": "Missed badly. 30 of 44 got a value. The 16 that release under three times their relaxation energy were off by a median factor of 10, and by up to 10⁵. The other 14 were off by a median factor of about 6,000, and by up to 10¹⁰ or more, nearly all too low, as were all 7 at attractive centres.", "barriers": "Missed. The cross-sections' own had a value for only 11, which missed by 0.02 eV on average, or as much as their size. Of the 16 classical barriers on the curves, 8 were under 0.1 eV, and the rest were 0.12 to 2.3 eV. So a high barrier or a small cross-section here doesn't show that the real capture is slow."}, "known_error": "A random sample, of 69 levels of 25 defects, was repeated in HSE06 in a cell about twice as large, at one k-point. In gaps over 2 eV the levels moved by 0.3% of the gap on average, the relaxation energies by 1.5% of their mean and the barriers by 5% of theirs. In narrower gaps those were 1.3%, 7% and 27%, the last mostly in a few cases. Cross-sections typically moved under twofold, but at worst by over 10⁵ (in Ge). By the later, fuller set of those repeats, about one in nine distances between the minima, and one in seven Huang–Rhys factors, moved by 10% or more. Searching 26 crossings in all coordinates changed their barriers by about 20% of their mean, and lowered 5 by over 0.1 eV. In a small cell, VASP's HSE06 repeated 172 sums of the two relaxation energies to 0.3% of their mean in the wider gaps, and to 0.5% in the narrower. In one more it ended in another electronic state, and was 55% higher. A barrier that rests on an extended curve is rough. Searching 61 defects again, with three times the random moves, found a lower state at 7 of their 183 stable charges (4%).", "definitions": "Q is the mass-weighted distance along the straight line from the higher charge's minimum (x = 0) to the lower's (x = 1). A charge's relaxation energy is its energy at the other's structure above its own minimum. Its phonon energy is from the cell's curvature along Q about that minimum, and its Huang–Rhys factor counts the phonons in its relaxation. A barrier on the curves is the least classical energy at which the two states meet, with the carrier at its band's edge. Tunnelling or a crossing off the line can make a real activation energy far lower, and a repulsive centre's field adds to it. Marcus's is (released − λ)²/4λ, for the mean relaxation energy λ, where the two are within twofold. A capture is inverted if it releases more than the final charge's relaxation energy. Light's energies are vertical ones, between the level and that band's edge. They're given where they lie in the gap and both charges keep the carrier on the defect, and don't show that it glows. A width is at half height, for a Gaussian. It takes one vibration along the line for all those in the cell, and so is narrower than they would give wherever soft and stiff ones both take part. A cross-section is for direct capture by many phonons alone, into one final structure, and is the coefficient over √(3kT/m), with the density-of-states mass. It leaves out capture through excited or hydrogen-like states, other vibrations, Auger capture and light, so a real one can be far larger. The carrier is taken to be in its band, though many oxides trap holes by themselves. A host's atom between the sites, with an empty site beside it, has sometimes just swung aside by about 1 Å, with its bonds whole. A small v is a vacancy.", "notes_with_values_in_HSE06_unless_they_name_another_method": ["In this host HSE06 traps a hole with no defect, about 0.35 eV from its band's edge. So a defect binds one only by as much as its level is deeper than that.", "Some of these results are doubtful; see the notes after them."], "band_gap_eV": {"HSE06": 5.62, "DD-r²SCAN": 6.33, "HISS": 6.49, "r²SCAN": 4.47}, "level_above_valence_band_eV": {"HSE06": 1.63, "DD-r²SCAN": 2.07, "HISS": 2.25, "r²SCAN": 0.97}, "distance_between_the_minima_u½Å": {"HSE06": 2.76, "DD-r²SCAN": 2.77, "HISS": 2.81, "r²SCAN": 2.61}, "longest_move_of_an_atom_Å": {"HSE06": 0.19, "DD-r²SCAN": 0.19, "HISS": 0.21, "r²SCAN": 0.17}, "part_of_each_relaxation_energy_from_ions_beyond_the_cell_eV": 0.29, "states": [{"charge": 0, "net_spin_μB": 1, "structure_in_HSE06": "One N lies on a 4-fold site of O, with 1 Ti at 1.98 Å, 2 Zr at 2.26 to 2.32 Å, 1 Hf at 2.42 Å and 7 O at 2.44 to 2.79 Å. One Ti lies on a 7-fold site of Hf, with 6 O at 1.87 to 2.34 Å and 1 N at 1.98 Å. Those two atoms are 1.98 Å apart.", "relaxation_energy_eV": {"HSE06": 1.21, "DD-r²SCAN": 1.27, "HISS": 1.39, "r²SCAN": 1.0}, "phonon_energy_meV": {"HSE06": 33, "DD-r²SCAN": 33, "HISS": 35, "r²SCAN": 31}, "Huang_Rhys_factor": {"HSE06": 32.0, "DD-r²SCAN": 33.0, "HISS": 35.0, "r²SCAN": 26.0}}, {"charge": -1, "net_spin_μB": 0, "structure_in_HSE06": "One N lies on a 4-fold site of O, with 1 Ti at 1.87 Å, 2 Zr at 2.15 to 2.28 Å, 1 Hf at 2.23 Å and 6 O at 2.58 to 2.74 Å. One Ti lies on a 7-fold site of Hf, with 1 N at 1.87 Å and 6 O at 1.95 to 2.45 Å. Those two atoms are 1.87 Å apart.", "relaxation_energy_eV": {"HSE06": 1.3, "DD-r²SCAN": 1.34, "HISS": 1.43, "r²SCAN": 1.17}, "phonon_energy_meV": {"HSE06": 34, "DD-r²SCAN": 35, "HISS": 36, "r²SCAN": 34}, "Huang_Rhys_factor": {"HSE06": 33.0, "DD-r²SCAN": 34.0, "HISS": 35.0, "r²SCAN": 29.0}}], "electron_capture": {"reaction": "N_O–Ti_Hf(0) + e⁻ → N_O–Ti_Hf(-1)", "centre": "neutral", "energy_released_eV": {"HSE06": 3.99, "DD-r²SCAN": 4.26, "HISS": 4.24, "r²SCAN": 3.5}, "Marcus's_barrier_eV": {"HSE06": 1.5, "DD-r²SCAN": 1.67, "HISS": 1.43, "r²SCAN": 1.34}, "emitted_light_eV": {"HSE06": 2.69, "DD-r²SCAN": 2.92, "HISS": 2.82, "r²SCAN": 2.33}, "its_width_at_0_K_eV": {"HSE06": 0.56, "DD-r²SCAN": 0.57, "HISS": 0.58, "r²SCAN": 0.54}, "absorbed_light_that_frees_the_carrier_eV": {"HSE06": 5.19, "DD-r²SCAN": 5.53, "HISS": 5.64}, "doubts_on_the_cross_section": "In HSE06 the capture releases over three times its relaxation energy, where one vibration gives far too little, and other routes usually take over.", "direct_multiphonon_cross_section_at_300_K_cm²": {"HSE06": "under 1e-24", "DD-r²SCAN": "under 1e-24", "HISS": "under 1e-24", "r²SCAN": "under 1e-24"}, "in_HSE06": {"coupling_eV_per_u½Å": 0.033, "coupling_taken_at": "N_O–Ti_Hf(-1)", "Sommerfeld_factor_at_300_K": 1.0}}, "hole_capture": {"reaction": "N_O–Ti_Hf(-1) + h⁺ → N_O–Ti_Hf(0)", "centre": "attractive", "energy_released_eV": {"HSE06": 1.63, "DD-r²SCAN": 2.07, "HISS": 2.25, "r²SCAN": 0.97}, "barrier_rests_on_an_extended_curve_in": "HSE06", "barrier_on_the_curves_eV": {"HSE06": 0.04, "r²SCAN": 0.0}, "Marcus's_barrier_eV": {"HSE06": 0.03, "DD-r²SCAN": 0.11, "HISS": 0.13, "r²SCAN": 0.0}, "emitted_light_eV": {"HSE06": 0.42, "DD-r²SCAN": 0.8, "HISS": 0.86}, "its_width_at_0_K_eV": {"DD-r²SCAN": 0.54, "HISS": 0.57}, "absorbed_light_that_frees_the_carrier_eV": {"HSE06": 2.93, "DD-r²SCAN": 3.41, "HISS": 3.68, "r²SCAN": 2.14}, "doubts_on_the_cross_section": "An attractive centre often captures much faster through its hydrogen-like states.", "direct_multiphonon_cross_section_at_300_K_cm²": {"HSE06": 4.7e-15, "DD-r²SCAN": 3.3e-16, "HISS": 3e-16, "r²SCAN": 1.4e-14}, "its_range_among_the_hybrids_in_decades": 1.2, "in_HSE06": {"coupling_eV_per_u½Å": 0.0079, "coupling_taken_at": "N_O–Ti_Hf(0)", "Sommerfeld_factor_at_300_K": 9.0, "coefficient_at_300_K_cm³_per_s": 3.5e-08, "cross_section_cm²": {"150 K": 7.2e-15, "450 K": 3.8e-15}, "its_activation_energy_near_300_K_eV": -0.01}}, "agreement_between_methods": {"the_level_lies": {"in the gap's lower half": "HSE06, DD-r²SCAN, HISS and r²SCAN"}, "the_lower_barrier_on_the_curves_is": {"the hole's": "HSE06, DD-r²SCAN, HISS and r²SCAN"}, "the_electron's_capture_is": {"inverted": "HSE06, DD-r²SCAN, HISS and r²SCAN"}, "the_hole's_capture_is": {"inverted": "HSE06, DD-r²SCAN and HISS", "not inverted": "r²SCAN"}, "range_of_λ_among_the_hybrids_as_percent_of_its_mean": 12}, "atoms_in_HSE06": {"orbital_that_takes_the_carrier": "By Löwdin's projections at x = 0.5 and one k-point, which can make like atoms differ, it has 56% on N1 (mostly p), 8% on O6 (mostly p) and 5% on O2 (mostly p), and 2% on the half of the atoms that is furthest from the defect.", "bonds_and_near_distances_that_change_most_Å_from_0_to_-1": ["O4–Ti1 2.082 → 2.284", "Hf1–N1 2.421 → 2.234", "O5–Ti1 2.299 → 2.176", "Zr1–N1 2.262 → 2.149", "O6–Ti1 2.339 → 2.449", "N1–Ti1 1.976 → 1.871"], "columns": "atom | place at x = 0, in Å from the defect's middle | move to x = 1, in Å | moments at x = 0 and 1, in μB | Bader charges likewise", "nearest_atoms": ["N1 | -0.66 -0.44 0.59 | -0.04 -0.12 -0.01 | 0.66 0.00 | -1.24 -1.62", "Ti1 | 0.66 0.44 -0.59 | -0.08 -0.10 0.14 | -0.01 0.00 | 2.39 2.35", "O1 | -0.22 1.93 -1.28 | -0.02 -0.03 0.03 | 0.00 0.00 | -1.30 -1.33", "O2 | 1.13 1.34 1.14 | 0.03 0.03 0.02 | 0.05 0.00 | -1.31 -1.33", "O3 | 1.60 -0.91 -1.81 | -0.02 -0.03 0.02 | 0.00 0.00 | -1.35 -1.37", "O4 | 2.37 1.39 -1.31 | 0.01 0.02 -0.05 | 0.00 0.00 | -1.35 -1.35", "Zr1 | 0.33 -1.99 1.91 | -0.04 0.04 -0.01 | 0.03 0.00 | 2.71 2.68", "O5 | 1.92 -1.00 0.69 | -0.01 0.04 -0.01 | 0.01 0.00 | -1.36 -1.36", "Zr2 | -2.36 0.39 1.93 | 0.04 -0.05 -0.02 | 0.02 0.00 | 2.71 2.70", "O6 | -1.00 -0.67 -1.81 | -0.03 -0.05 -0.15 | 0.09 0.00 | -1.32 -1.36", "Hf1 | -2.04 -2.04 -0.59 | 0.06 0.08 0.00 | 0.05 0.00 | 2.75 2.75", "O7 | -0.95 -0.62 3.16 | -0.01 -0.01 0.06 | 0.03 0.00 | -1.38 -1.39", "O8 | -1.47 -2.96 1.21 | 0.00 -0.04 0.00 | 0.01 0.00 | -1.37 -1.37"]}, "curves_in_HSE06": {"columns": "x | Q in u½Å | the cell's energy in eV above its own minimum, of N_O–Ti_Hf(0) | of N_O–Ti_Hf(-1). Brackets mark a point that the curve leaves out, as one charge's electrons are changing their state there or before it, and a dash one that wasn't obtained.", "points": ["-1.60 | -4.40 | 2.609 | 6.414", "-1.18 | -3.26 | 1.407 | 4.587", "-0.78 | -2.16 | 0.605 | 3.100", "-0.38 | -1.06 | 0.144 | 1.899", "0.00 | 0.00 | 0.000 | 1.010", "0.25 | 0.69 | 0.060 | 0.576", "0.50 | 1.38 | 0.236 | 0.259", "0.75 | 2.07 | 0.526 | 0.066", "1.00 | 2.76 | 0.920 | 0.000", "1.37 | 3.76 | (1.635) | 0.147", "1.74 | 4.79 | (2.144) | 0.610", "2.11 | 5.81 | – | 1.411", "2.48 | 6.85 | – | 2.613"]}, "host_crystal": {"primitive_cell_Å": ["0.0000 5.0511 0.0000", "-0.0077 0.0000 5.0781", "5.2654 0.0000 -0.0080"], "supercell_matrix": [[-2, 1, -1], [1, -2, -1], [-1, -2, 1]], "nearest_image_Å": 12.5, "means_over_directions_in_r²SCAN": {"optical_permittivity": 4.88, "static_permittivity": 23.6, "mean_longitudinal_optical_phonon_meV": 83}, "masses_of_one_band_and_valley_in_HSE06": {"electron": {"density_of_states": 1.8, "harmonic_mean": 1.8}, "hole": {"density_of_states": 2.5, "harmonic_mean": 1.7}}}, "notes_on_the_results": {"notes_with_values_in_HSE06_unless_they_name_another_method": ["This N_O–Ti_Hf(0) lies 0.33 eV above the lowest that was found at that charge, which lies on site 2 of O's 4 kinds (2 Hf and 1 Zr at a mean 2.11 Å in the crystal). The level between the two charges' lowest states, which needs a change of site, is at 1.96 eV from the valence band's edge.", "N_O–Ti_Hf(0) is never the lowest charge (a negative U), by at least 0.18 eV: +1 and -1 are equal at 2.14 eV from the valence band's edge, though their lowest states and its own aren't all on one kind of site."]}, "run_times": ["HSE06 relaxation and search for lower electronic states in our DFT code, 4 runs (144 atoms): 32 to 42 s each on one H100.", "HSE06 in our DFT code: both charges' relaxations, the points of both curves, and the searches for lower electronic states (144 atoms): 224 s on one H100.", "HSE06 relaxation of the perfect supercell, and band edges in the primitive cell, in our DFT code (144 atoms): 24 s on one H200.", "HSE06 electron–phonon couplings with the band edges in our DFT code (144 atoms): 145 s on one H100.", "DD-r²SCAN in our DFT code: both charges' relaxations, the points of both curves, and the searches for lower electronic states (144 atoms): 298 s on one H100.", "DD-r²SCAN relaxation of the perfect supercell, and band edges in the primitive cell, in our DFT code (144 atoms): 24 s on one H200.", "HISS in our DFT code: both charges' relaxations, the points of both curves, and the searches for lower electronic states (144 atoms): 283 s on one H100.", "HISS relaxation of the perfect supercell, and band edges in the primitive cell, in our DFT code (144 atoms): 34 s on one H200.", "r²SCAN in our DFT code: both charges' relaxations, the points of both curves, and the searches for lower electronic states (144 atoms): 875 s on 32 vCPUs (AMD EPYC 9755).", "r²SCAN relaxation of the perfect supercell, and band edges in the primitive cell, in our DFT code (144 atoms): 17 s on 32 vCPUs (AMD EPYC)."]}